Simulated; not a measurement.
{"step": "Al(CH2CHCH2)I* → AlI* + CH2CHCH2*", "face": "NiAl(110)", "about": "Part of a network of reactions for the thermal atomic layer deposition of NiAl on itself. The slab was cut from the crystal at rev-vdW-DF2's lattice (a = 2.881 Å), and is 6.2 Å thick, with its lowest 50% of atoms held and Al and Ni outermost. In rev-vdW-DF2 it had the lowest surface energy of 8 endings of 5 low-index faces that aren't polar, each in its smallest cell, at chemical potentials midway between those of the film's equilibria with its two neighbouring solids. In rev-vdW-DF2's tests of this slab with Cl, CO and an adatom, a finer k-mesh than the energies' moved an energy of adsorption by up to 0.02 eV (1.2%), a wider cell (where the site was the same) by 0.01 eV (1.1%), and more held layers by 0.04 eV (2.9%), where the percentages are of those energies' mean size.", "method": "Plane-wave PAW DFT in our DFT code. rev-vdW-DF2 made the structures and vibrations, from starts that learned potentials proposed, and r²SCAN+rVV10, optB88-vdW and RPBE are single points on those structures. optB88-vdW is close kin to rev-vdW-DF2, so their agreement shows little, and RPBE has no dispersion, so it binds large fragments too weakly. A star marks what is adsorbed. Each fragment is alone in its cell on a clean face, where a film that grows is crowded and rough. Energies are electronic, with no zero-point energy unless they say so. The slab is Al32Ni32, with its lowest 32 atoms held, in a cell of 0.94 nm² by 22.5 Å, with a dipole correction. Its k-mesh is 2×2 shifted for structures and 3×3 for energies, which are extrapolated from a Gaussian smearing of 0.2 eV. Each energy had a search for lower electronic states. rev-vdW-DF2's also tested for a magnet, and the other methods have spin only where it found one. Wavenumbers are with the slab held still, so by the reduced mass the stretch of a bond to one of its atoms is too low, by up to about half where that atom is much the lighter. Reactants and products are each at their lowest found, and apart, from runs that aren't among those timed here. Atoms count as bonded within 1.22 times the sum of their covalent radii plus 0.1 Å, and hollows of different stacking aren't told apart.", "search": "The learned potential PET-MAD began 32 scans, and refined the lowest, which it also tried at 24 other places. Another learned potential climbed from 32 copies of the lowest tops. DFT tried 2 of the lowest paths, and a lower one may exist. Moves between sites and conformers are taken to be faster than the step. One calculator jumped between all these structures, which is the likely cause of any warning on its trajectory's energy.", "known_errors": ["Against 15 barriers of small molecules on Ru, Rh, Ir and NiAl, derived from measurements (three are those of functionals that match molecular beams, one of them RPBE), the mean absolute error was 0.41 eV (46% of the mean size) in rev-vdW-DF2, 0.50 (55%) in r²SCAN+rVV10, 0.35 (39%) in optB88-vdW and 0.16 (18%) in RPBE. On average rev-vdW-DF2 put the 7 from the gas 0.56 eV (77%) too low, the 5 splittings on the surface 0.29 eV (31%) too low and the 3 recombinations 0.28 eV (22%) too high. In rev-vdW-DF2, 29 differences between them of over 0.2 eV (0.87 on average) were 58% off, and 86% had the right sign. So rev-vdW-DF2 missed our pass mark (0.2 eV and 25%, with differences under 50% off and 85% right in sign). RPBE met it. Trends between faces are barely tested. No measured case had a halogen, a precursor or a large ligand, or was on Mo or a silicide.", "In all 26 whole reactions that were checked against tabulated enthalpies (of metal halides, carbonyls and RuO₄), all four methods put the way from the gaseous precursor to the film too far uphill, by a mean 1.6 to 1.9 eV a molecule (47% to 57% of the mean size). Their spread doesn't show this error, and how it's shared among the steps is unknown.", "A random 162 steps were searched again on PET-MAD alone, about three times as hard and from another seed. In rev-vdW-DF2 its top was over 0.1 eV lower (about 14% of a typical barrier) in 24, and that much higher in 11. Only 10 of the lower ones were converged saddles that lead to the products, and those were at most 0.5 eV lower.", "As a test of the program alone, VASP made r²SCAN+rVV10 single points on the same structures for 1099 steps of smaller fragments without spin. Its barriers differed from our DFT code's by a mean 0.004 eV (0.6% of their mean size), and by at most 0.03."], "outcome": "The top is a saddle that was converged on DFT's forces, with a negative curvature along its mode. DFT relaxations from its two sides gave the structures before and after it. Those could stop at 0.05 eV/Å, so either may be a shelf and no true minimum.", "top_above_the_reactants_eV": {"rev-vdW-DF2": 0.43, "r²SCAN+rVV10": 0.28, "optB88-vdW": 0.55, "RPBE": 0.61, "range": "0.33 eV, 71% of their mean size (0.27 eV without RPBE)"}, "reaction_energy_eV": {"rev-vdW-DF2": 0.28, "r²SCAN+rVV10": 0.19, "optB88-vdW": 0.36, "RPBE": 0.3, "range": "0.17 eV, 60% of their mean size (0.17 eV without RPBE)", "signs": "agree"}, "rates": {"about": "By transition-state theory, at kT/h over the highest in free energy of the top and the two sides, with no tunnelling, diffusion or count of equivalent paths. Where two fragments meet, a constant is per site, and is to be multiplied by both coverages. The adsorbate's atoms vibrate harmonically on a rigid slab, with imaginary modes and those under 50 cm⁻¹ raised to that, which understates the entropy of what is loosely bound.", "°C": [200, 300, 400], "forward": {"rev-vdW-DF2_zero_point_change_to_the_top_eV": -0.03, "rev-vdW-DF2_prefactor_over_the_top_at_300_°C_per_s": "5.0e+11", "log10_rate_constant_per_s": {"rev-vdW-DF2": [7.5, 8.2, 8.7], "r²SCAN+rVV10": [9.1, 9.5, 9.9], "optB88-vdW": [6.2, 7.1, 7.8], "RPBE": [5.6, 6.6, 7.4], "range": [3.5, 2.9, 2.5], "range_without_RPBE": [2.9, 2.4, 2.1]}}, "backward": {"rev-vdW-DF2_zero_point_change_to_the_top_eV": -0.02, "rev-vdW-DF2_prefactor_over_the_top_at_300_°C_per_s": "1.1e+12", "log10_rate_constant_per_s": {"rev-vdW-DF2": [10.7, 10.9, 11.1], "r²SCAN+rVV10": [11.3, 11.4, 11.5], "optB88-vdW": [10.2, 10.5, 10.8], "RPBE": [9.0, 9.5, 9.9], "range": [2.3, 1.9, 1.6], "range_without_RPBE": [1.1, 0.9, 0.7]}}}, "in_rev-vdW-DF2": {"apart": {"Al(CH2CHCH2)I*": "Al to 2 Al and 2 Ni; C to 1 Al; I to 1 Al", "AlI*": "Al to 2 Al and 2 Ni", "CH2CHCH2*": "C to 1 Ni (×2); C to 1 Al"}, "along_the_path": {"before": {"eV_against_the_top_on_the_structures_mesh": -0.29, "parting_Al1–C7_Å": 2.05, "bonded": "Al to 2 Al and 2 Ni; C to 1 Ni (×2)"}, "top": {"eV_against_the_top_on_the_structures_mesh": 0.0, "parting_Al1–C7_Å": 3.29, "bonded": "Al to 2 Al and 2 Ni; C to 1 Ni (×2); C to 1 Al"}, "after": {"eV_against_the_top_on_the_structures_mesh": -0.01, "parting_Al1–C7_Å": 3.39, "bonded": "Al to 2 Al and 2 Ni; C to 1 Ni (×2); C to 1 Al and 1 Ni"}}, "at_the_top": {"bonds_to_the_slab_Å": {"Al1–Ni(s)": [2.34, 2.35], "Al1–Al(s)": [2.69, 2.8], "C2–Ni(s)": [2.11], "C5–Ni(s)": [2.13], "C7–Al(s)": [2.15]}, "own_bonds_Å": {"C2–C5": 1.41, "C5–C7": 1.47, "Al1–I10": 2.5}, "bader_charge_e": -0.13, "bader_charges_e": {"Al1": 1.3, "C2": -0.21, "C5": -0.11, "C7": -0.53, "I10": -0.7}, "work_function_eV": {"clean": 4.89, "with_it": 4.61}, "d_band_centre_of_the_bonded_atoms_when_clean_eV": -1.53, "largest_move_of_a_slab_atom_Å": 0.28, "wavenumbers_cm-1": "19 22 71 99 113 146 155 166 257 311 429 439 456 582 740 868 903 913 955 974 1155 1185 1331 1384 1440 2812 2972 2975 3002 3051", "structure_Å": "Al1 0.00 0.00 1.73; C2 -3.20 4.23 2.02; H3 -2.80 5.18 2.39; H4 -4.25 4.07 2.27; C5 -2.33 3.11 2.03; H6 -1.30 3.26 2.37; C7 -2.79 1.72 1.91; H8 -2.40 1.03 2.68; H9 -3.90 1.64 1.92; I10 0.04 -0.10 4.23; Al(s) -1.84 1.26 0.04; Al(s) 1.66 -1.13 -0.07; Ni(s) 0.71 1.25 -0.12; Ni(s) -0.91 -1.09 -0.15; Ni(s) -2.62 3.80 0.04"}}, "doubts": ["Some of these results are doubtful; see the notes after them."], "notes_on_the_results": {"doubts": ["On a rigid slab the saddle has no imaginary mode, so its lowest one is left out of the rates."]}, "run_times": ["a search for a fragment's poses with the learned potential PET-MAD (74 atoms): 661 s on 16 vCPUs (AMD EPYC).", "a search for a step's saddles with the learned potential PET-MAD (74 atoms): 787 s on 16 vCPUs (AMD EPYC).", "rev-vdW-DF2 search for a saddle and its ends in our DFT code, with the learned potential PET-MAD choosing the steps (74 atoms): 503 s on 16 vCPUs (AMD EPYC).", "rev-vdW-DF2 relaxation of a slab in our DFT code (64 atoms): 23 s on 16 vCPUs (AMD EPYC).", "rev-vdW-DF2 single point on a slab in our DFT code, with a search for lower electronic states, 3 runs (64 to 74 atoms): 11 to 217 s each on 16 vCPUs (AMD EPYC).", "r²SCAN+rVV10 single point on a slab in our DFT code, with a search for lower electronic states, 2 runs (64 to 74 atoms): 71 to 106 s each on 16 vCPUs (AMD EPYC).", "optB88-vdW single point on a slab in our DFT code, with a search for lower electronic states, 2 runs (64 to 74 atoms): 18 to 46 s each on 16 vCPUs (AMD EPYC).", "RPBE single point on a slab in our DFT code, with a search for lower electronic states, 2 runs (64 to 74 atoms): 17 to 26 s each on 16 vCPUs (AMD EPYC).", "searches for saddles and their ends with a learned potential, and not DFT (74 atoms): 24 s on one shared H100.", "rev-vdW-DF2 force constants of an adsorbate by finite differences in our DFT code, 2 runs (74 atoms): 425 to 436 s each on 16 vCPUs (AMD EPYC)."]}